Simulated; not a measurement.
{"formula": "Y2Au12Si7", "space_group": "P-3", "property": "plasma frequency and Fermi velocity", "method": {"name": "r²SCAN", "program": "The DFT code and BoltzTraP2 26.3.1", "known_error": "In our tests on 28 metals, its plasma frequencies missed the measured ones by 13% in the median and were mostly too high, most of all in the magnets Fe and FeSn, at 1.7 and 2.6 times the measured."}, "notes": ["BoltzTraP2 interpolated the bands from 856 irreducible k-points. The sums over the Fermi surface are at 300 K, without spin–orbit coupling. The plasma frequency is Drude's, unscreened. All electrons are taken to have one mean free path λ, which isn't calculated. Correlations that make electrons heavier are left out."], "values": {"plasma_frequency_eV": 3.24, "rms_fermi_velocity_1e5_m_per_s": 4.81, "resistivity_times_mean_free_path_1e-16_ohm_m2": 25.2, "lowest_plasma_frequency_eV": 2.74, "highest_plasma_frequency_eV": 4.07, "resistivity_times_mean_free_path_along_best_axis_1e-16_ohm_m2": 16.8, "resistivity_times_mean_free_path_along_worst_axis_1e-16_ohm_m2": 33.5}, "structure": {"cell": {"a": 10.093, "c": 4.297}, "sites": [["Y", "2d", "1/3", "2/3", 0.257], ["Au", "6g", 0.078, 0.4631, 0.7443], ["Au", "6g", 0.1259, 0.2666, 0.2849], ["Si", "1a", 0, 0, 0], ["Si", "6g", 0.1127, 0.7166, 0.78]], "relaxed_in": "r²SCAN", "starting_structure": "a calculated one from the Alexandria database"}, "ground_state": {"method": "r²SCAN", "program": "dft", "energy_above_hull_meV_per_atom": 100, "magnetic_order": "none"}, "notes_on_the_results": {"notes": ["The plasma frequency is 2.74 eV in the ab plane and 4.07 along c, with a root mean square of 3.24. On their own k-mesh, these sums have 0.31 states per eV and atom at the Fermi level.", "The resistivity times λ is 33.5 × 10⁻¹⁶ Ω m² in the ab plane and 16.8 along c, with a harmonic mean of 25.2."]}, "run_times": {"this_property": ["r²SCAN single point with band energies, 8 runs (21 atoms, 144 k-points): from 22 s (bands at 50 k-points) to 4.2 min (bands at 320 k-points) on 16 vCPUs, summing to 10 min.", "BoltzTraP2, band interpolation and Boltzmann transport, 4 runs (21 atoms, 10 bands): from 4 s (116 irreducible k-points) to 8 s (856 irreducible k-points) on 4 vCPUs (AMD EPYC), summing to 21 s.", "Together these used 2.8 vCPU-hours."]}}